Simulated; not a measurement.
{"formula": "Ba2Zn3", "space_group": "Immm", "property": "orbital make-up of the electronic states", "method": {"name": "r²SCAN, with Löwdin's projections of the states", "program": "our DFT code", "known_error": "In our tests on 61 crystals, our DFT code and VASP agreed within 0.05 eV on a centre and 1 point on a share nine times in ten, but another choice of orbitals often changes a share by 10 to 60% of itself, and typically moves a centre by 0.1 eV, or by 0.3 for an early metal's d and 0.7 for a metal's p."}, "notes": ["Our DFT code projects the states on free atoms' orbitals, made orthogonal by Löwdin's method, and our own script averages over energy, so counts and shares are approximate.", "A shell's centre is the mean energy of the middle 80% of its filled states, over all its element's atoms, and its marks are the means around their 10% and 90% points. Its count includes its share of the bonds, so a formally empty shell has one too.", "In our tests against measurement (in arXiv:1505.05245 and arXiv:2007.11150), r²SCAN put the d states of Zn and Cd 1.6 to 3.2 eV too high.", "Energies are from the Fermi level, and states are counted down to −17 eV. A shell may have gaps between its marks, so its centre is a mean and needn't be a level. Weight in a distant band can pull a mark far out, and the centre too.", "Densities of states are of both spins, and are converged to about 5%, except beside narrow peaks and in dips. Those at the Fermi level are averaged over about 0.1 eV, so beside a steep edge they take in its tail.", "The rest of the states lies in shells that aren't named, such as most elements' outer s, or in no orbital, as between the atoms. Most metals' empty p shells aren't projected on, so their neighbours' counts and shares take in part of that weight.", "The empty d shell of Ba is projected on for the shares, and not for the counts.", "The d shell of Ba is wide enough to take in part of the neighbours' states, so its weight at the Fermi level can be too high.", "These states are calculated without spin–orbit coupling, which would split Ba 5p."], "values": {"filled_shells": {"Ba 5p": {"electrons_per_atom": 6.0, "centre_eV": -14.28, "lower_mark_eV": -14.6, "upper_mark_eV": -14.0}, "Zn 3d": {"electrons_per_atom": 10.0, "centre_eV": -7.27, "lower_mark_eV": -7.7, "upper_mark_eV": -6.9}}, "states_at_the_fermi_level_per_eV_per_atom": 0.56, "mean_states_per_eV_per_atom_in_ranges_from_the_fermi_level": {"−1.5 to 0 eV": 0.55, "−0.3 to 0 eV": 0.75, "0 to 0.3 eV": 0.51, "0 to 1.5 eV": 0.74}, "shares_at_the_fermi_level_percent": {"Ba 5d": 61, "Zn 3d": 1, "the rest": 39}, "states_at_the_fermi_level_per_eV_per_atom_of_its_element": {"Ba 5d": 0.85, "Zn 3d": 0.006}}, "structure": {"cell": {"a": 4.5, "b": 6.298, "c": 10.504}, "sites": [["Ba", "4i", 0, 0, 0.3243], ["Zn", "2b", 0, 0.5, 0.5], ["Zn", "4g", 0, 0.1996, 0]], "relaxed_in": "r²SCAN", "starting_structure": "a calculated one from the Alexandria database"}, "ground_state": {"method": "r²SCAN", "program": "our DFT code", "energy_above_hull_meV_per_atom": 0, "magnetic_order": "none"}, "notes_on_the_results": {"notes": ["Within 1.5 eV of the Fermi level the density of states, per eV and atom and averaged over about 0.1 eV, is highest (1.05) at +0.50 eV. Within 1.5 eV of the Fermi level it is lowest (0.24) at the lower end of that range."]}, "run_times": {"this_property": ["Our DFT code, r²SCAN single point with density of states, 2 runs (5 atoms, 9×9×9 k-mesh, 16×16×16 k-mesh for the density of states): 19 to 23 s each on 16 vCPUs (AMD EPYC).", "Of these, the runs added for the analysis of the shells (methods run: r²SCAN) used 6.1 vCPU-minutes.", "Of these, the runs added for the analysis of the Fermi level (methods run: r²SCAN) used 5.1 vCPU-minutes.", "A calculation may also rest on runs that weren't added for it."]}}